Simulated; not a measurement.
{"formula": "Ca2YGaO", "space_group": "P4/mmm", "property": "plasma frequency and Fermi velocity", "method": {"name": "r²SCAN", "program": "The DFT code and BoltzTraP2 26.3.1", "known_error": "In our tests on 28 metals, its plasma frequencies missed the measured ones by 13% in the median and were mostly too high, most of all in the magnets Fe and FeSn, at 1.7 and 2.6 times the measured."}, "notes": ["BoltzTraP2 interpolated the bands from 3150 irreducible k-points. The sums over the Fermi surface are at 300 K, without spin–orbit coupling. The plasma frequency is Drude's, unscreened. All electrons are taken to have one mean free path λ, which isn't calculated. Correlations that make electrons heavier are left out."], "caution": "Some of these results are doubtful; see the notes after them.", "structure": {"cell": {"a": 4.687, "c": 4.797}, "sites": [["Ca", "2e", 0, 0.5, 0.5], ["Y", "1a", 0, 0, 0], ["Ga", "1c", 0.5, 0.5, 0], ["O", "1b", 0, 0, 0.5]], "relaxed_in": "r²SCAN", "starting_structure": "a calculated one from the Alexandria database"}, "values": {"plasma_frequency_eV": 0.8, "rms_fermi_velocity_1e5_m_per_s": 2.48, "resistivity_times_mean_free_path_1e-16_ohm_m2": 224, "lowest_plasma_frequency_eV": 0.46, "highest_plasma_frequency_eV": 0.93, "resistivity_times_mean_free_path_along_best_axis_1e-16_ohm_m2": 171, "resistivity_times_mean_free_path_along_worst_axis_1e-16_ohm_m2": 590}, "ground_state": {"method": "r²SCAN", "program": "dft", "energy_above_hull_meV_per_atom": 32, "magnetic_order": "none"}, "notes_on_the_results": {"notes": ["The plasma frequency is 0.93 eV in the ab plane and 0.46 along c, with a root mean square of 0.80. On their own k-mesh, these sums have 0.085 states per eV and atom at the Fermi level.", "The resistivity times λ is 171 × 10⁻¹⁶ Ω m² in the ab plane and 590 along c, with a harmonic mean of 224.", "In this method it has few carriers, whose number rests on a slight overlap of the bands, so these figures are only rough.", "The remaining notes are on the crystal's structure and ground state.", "The ground state's bands, in r²SCAN, touch or overlap only slightly, and that functional can close a real gap."]}, "run_times": {"this_property": ["r²SCAN single point with band energies, 6 runs (5 atoms, 392 k-points): from 9 s (bands at 80 k-points) to 15 s (bands at 320 k-points) on 4 vCPUs (AMD EPYC), summing to 71 s.", "r²SCAN single point with band energies, 3 runs (5 atoms, 392 k-points): from 6 s (bands at 448 k-points) to 19 s (bands at 3,150 k-points) on 16 vCPUs (AMD EPYC), summing to 34 s.", "BoltzTraP2, band interpolation and Boltzmann transport, 5 runs (5 atoms, 4 bands): from 2 s (80 irreducible k-points) to 97 s (3,150 irreducible k-points) on 4 vCPUs (AMD EPYC), summing to 2.0 min.", "Together these used 22 vCPU-minutes."]}}